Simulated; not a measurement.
{"step": "HfF4* + SiI3* → HfF3* + SiFI3*", "face": "HfSi(210)", "about": "Part of a network of reactions for the thermal atomic layer deposition of HfSi on itself. The slab was cut from the crystal at rev-vdW-DF2's lattice (a = 6.878, b = 3.778, c = 5.234 Å), and is 6.0 Å thick, with its lowest 42% of atoms held and Si outermost. In rev-vdW-DF2 it had the lowest surface energy of 39 endings of 9 low-index faces that aren't polar, each in its smallest cell, at chemical potentials midway between those of the film's equilibria with its two neighbouring solids. In rev-vdW-DF2's tests of this slab with Cl, CO and an adatom, a finer k-mesh than the energies' moved an energy of adsorption by up to 0.004 eV (0.2%), a wider cell (where the site was the same) by 0.009 eV (0.5%), and more held layers by 0.07 eV (4.1%), where the percentages are of those energies' mean size.", "method": "Plane-wave PAW DFT in our DFT code. rev-vdW-DF2 made the structures and vibrations, from starts that learned potentials proposed, and r²SCAN+rVV10, optB88-vdW and RPBE are single points on those structures. optB88-vdW is close kin to rev-vdW-DF2, so their agreement shows little, and RPBE has no dispersion, so it binds large fragments too weakly. A star marks what is adsorbed. Each fragment is alone in its cell on a clean face, where a film that grows is crowded and rough. Energies are electronic, with no zero-point energy unless they say so. The slab is Hf24Si24, with its lowest 20 atoms held, in a cell of 1.07 nm² by 25 Å, with a dipole correction. Its k-mesh is 2×2 shifted for structures and 3×3 for energies, which are extrapolated from a Gaussian smearing of 0.2 eV. Each energy had a search for lower electronic states. rev-vdW-DF2's also tested for a magnet, and the other methods have spin only where it found one. Wavenumbers are with the slab held still, so by the reduced mass the stretch of a bond to one of its atoms is too low, by up to about half where that atom is much the lighter. Reactants and products are each at their lowest found, and apart, from runs that aren't among those timed here. For a metal complex that any cycle doses, a whole silane, H2, O2, O3 and N2O, that is only among the forms in which it lands from the gas. Atoms count as bonded within 1.22 times the sum of their covalent radii plus 0.1 Å, and hollows of different stacking aren't told apart.", "search": "The learned potential PET-MAD began 36 scans and 80 guesses with the bonds half made, and refined the lowest. Another learned potential climbed from 32 copies of the lowest tops. DFT tried 2 of the lowest paths, and a lower one may exist. Moves between sites and conformers are taken to be faster than the step. One calculator jumped between all these structures, which is the likely cause of any warning on its trajectory's energy.", "known_errors": ["Against 15 barriers of small molecules on Ru, Rh, Ir and NiAl, derived from measurements (three are those of functionals that match molecular beams, one of them RPBE), the mean absolute error was 0.41 eV (46% of the mean size) in rev-vdW-DF2, 0.50 (55%) in r²SCAN+rVV10, 0.35 (39%) in optB88-vdW and 0.16 (18%) in RPBE. On average rev-vdW-DF2 put the 7 from the gas 0.56 eV (77%) too low, the 5 splittings on the surface 0.29 eV (31%) too low and the 3 recombinations 0.28 eV (22%) too high. In rev-vdW-DF2, 29 differences between them of over 0.2 eV (0.87 on average) were 58% off, and 86% had the right sign. So rev-vdW-DF2 missed our pass mark (0.2 eV and 25%, with differences under 50% off and 85% right in sign). RPBE met it. Trends between faces are barely tested. No measured case had a halogen, a precursor or a large ligand, or was on Mo or a silicide.", "In all 26 whole reactions that were checked against tabulated enthalpies (of metal halides, carbonyls and RuO₄), all four methods put the way from the gaseous precursor to the film too far uphill, by a mean 1.6 to 1.9 eV a molecule (47% to 57% of the mean size). Their spread doesn't show this error, and how it's shared among the steps is unknown.", "A random 162 steps were searched again on PET-MAD alone, about three times as hard and from another seed. In rev-vdW-DF2 its top was over 0.1 eV lower (about 14% of a typical barrier) in 24, and that much higher in 11. Only 10 of the lower ones were converged saddles that lead to the products, and those were at most 0.5 eV lower.", "As a test of the program alone, VASP made r²SCAN+rVV10 single points on the same structures for 1099 steps of smaller fragments without spin. Its barriers differed from our DFT code's by a mean 0.004 eV (0.6% of their mean size), and by at most 0.03."], "outcome": "On the lowest proposed path DFT couldn't converge this step's saddle, so the barrier is only an estimate, which may be too high or too low. The top is no stationary point: DFT relaxed it with its reacting coordinates held where PET-MAD's path was highest, and with springs on any other bond within the adsorbate that was about to part. ", "reaction_energy_eV": {"rev-vdW-DF2": 0.99, "r²SCAN+rVV10": 1.08, "optB88-vdW": 1.02, "RPBE": 0.7, "range": "0.38 eV, 40% of their mean size (0.09 eV without RPBE)", "signs": "agree"}, "in_rev-vdW-DF2": {"apart": {"HfF4*": "Hf to 3 Hf and 2 Si; F to 1 Hf (×3)", "SiI3*": "I to 1 Hf (×3); Si to 1 Si", "HfF3*": "Hf to 3 Hf and 2 Si; F to 1 Hf (×2)", "SiFI3*": "Si to 1 Si; I to 1 Hf (×3)"}, "at_the_top": {"bonds_to_the_slab_Å": {"Hf1–Si(s)": [2.65, 2.88], "Hf1–Hf(s)": [3.15, 3.42, 3.55], "F3–Hf(s)": [2.47], "F4–Hf(s)": [2.21], "F5–Hf(s)": [2.29], "I6–Hf(s)": [3.02], "Si7–Si(s)": [2.47], "I9–Hf(s)": [2.88]}, "own_bonds_Å": {"Hf1–F2": 1.92, "Hf1–F3": 1.98, "Hf1–F4": 2.02, "F5–Si7": 1.78, "I6–Si7": 2.86, "Si7–I8": 2.52, "Si7–I9": 2.94}, "bader_charge_e": -0.95, "bader_charges_e": {"Hf1": 2.19, "F2": -0.7, "F3": -0.75, "F4": -0.74, "F5": -0.89, "I6": -0.41, "Si7": 1.12, "I8": -0.36, "I9": -0.41}, "work_function_eV": {"clean": 4.4, "with_it": 5.04}, "d_band_centre_of_the_bonded_atoms_when_clean_eV": 1.41, "largest_move_of_a_slab_atom_Å": 0.24, "wavenumbers_cm-1": "29i 24 27 37 45 51 57 68 76 85 89 93 104 114 126 150 162 176 198 206 275 287 365 436 469 501 605"}}, "notes": ["SiFI3* is taken as it lands from the gas, with no full bond from its Si to the slab. A form with one may be much lower, and may be the one in which it lands on another face.", "Past the top further bonds part, to give HfF3* + SiFI2* + I*, so the path doesn't end at the equation's products, and any backward rate follows only from detailed balance."], "run_times": ["a search for a fragment's poses with the learned potential PET-MAD (53 atoms): 511 s on 16 vCPUs (AMD EPYC).", "a search for a step's saddles with the learned potential PET-MAD (57 atoms): 1,425 s on 16 vCPUs (AMD EPYC).", "rev-vdW-DF2 search for a saddle and its ends in our DFT code, with the learned potential PET-MAD choosing the steps (57 atoms): 1,223 s on 16 vCPUs (AMD EPYC).", "rev-vdW-DF2 relaxation of a slab in our DFT code (48 atoms): 69 s on 16 vCPUs (Intel Xeon).", "rev-vdW-DF2 single point on a slab in our DFT code, with a search for lower electronic states, 3 runs (48 to 57 atoms): 46 to 243 s each on 16 vCPUs (AMD EPYC).", "r²SCAN+rVV10 single point on a slab in our DFT code, with a search for lower electronic states, 2 runs (48 to 57 atoms): 94 to 165 s each on 16 vCPUs (AMD EPYC).", "optB88-vdW single point on a slab in our DFT code, with a search for lower electronic states, 2 runs (48 to 57 atoms): 55 to 71 s each on 16 vCPUs (Intel Xeon).", "RPBE single point on a slab in our DFT code, with a search for lower electronic states, 2 runs (48 to 57 atoms): 33 to 72 s each on 16 vCPUs (AMD EPYC, Intel Xeon).", "searches for saddles and their ends with a learned potential, and not DFT (57 atoms): 29 s on one shared H100.", "rev-vdW-DF2 force constants of an adsorbate by finite differences in our DFT code, 2 runs (57 atoms): 490 to 678 s each on 16 vCPUs (AMD EPYC, Intel Xeon)."]}